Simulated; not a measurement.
{"formula": "CaMg6MnO8", "space_group": "P4/mmm", "property": "electric field gradients and quadrupole couplings", "method": {"name": "r²SCAN+U (U = 1.7 eV on Mn)", "program": "dft", "known_error": "In our tests on 74 crystals, none a known magnet or with a U, 83 quadrupole couplings lay typically 10% from the measured ones, but small ones can be far off, and in four salts with nearly degenerate d orbitals Fe's Mössbauer splittings were mostly 1.6 to 3 times too large."}, "notes": ["The gradients are for atoms at rest. Vzz is the tensor's principal value of largest size. A coupling is the size of eQVzz/h, for the isotope's tabulated quadrupole moment Q (Stone, IAEA, INDC(NDS)-0833, 2021). A site's number counts its element's sites in the structure's order.", "The gradients are those of the magnetic state, whose order, uneven filling of the orbitals or slight distortion can give a site a gradient or an asymmetry that the structure's symmetry forbids. Where it makes a site's atoms differ, the largest is given. An NQR line leaves out the hyperfine field of that order, which would split it.", "The remaining notes are on the crystal's structure and ground state.", "In our tests on oxides of divalent Mn or Ni, the gap in r²SCAN with a U was mostly too narrow, by up to 1.8 eV.", "r²SCAN+U can choose the wrong magnetic order, or give one to a crystal that really has none."], "caution": "The crystal's structure or ground state is in some doubt; see the notes after the results.", "values": {"sites": {"Ca": {"Vzz_1e21_V_per_m2": 3.74, "asymmetry": 0.0, "isotope": "43Ca", "quadrupole_coupling_size_MHz": 3.69, "highest_NQR_line_MHz": 0.792}, "Mg1": {"Vzz_1e21_V_per_m2": -1.97, "asymmetry": 0.0, "isotope": "25Mg", "quadrupole_coupling_size_MHz": 9.47, "highest_NQR_line_MHz": 2.84}, "Mg2": {"Vzz_1e21_V_per_m2": -1.02, "asymmetry": 0.0, "isotope": "25Mg", "quadrupole_coupling_size_MHz": 4.9, "highest_NQR_line_MHz": 1.47}, "Mg3": {"Vzz_1e21_V_per_m2": -0.26, "asymmetry": 0.24, "isotope": "25Mg", "quadrupole_coupling_size_MHz": 1.23, "highest_NQR_line_MHz": 0.366}, "Mn": {"Vzz_1e21_V_per_m2": 1.68, "asymmetry": 0.0, "Vzz_axis": "along c (towards a neighbouring O)", "isotope": "55Mn", "quadrupole_coupling_size_MHz": 13.4, "highest_NQR_line_MHz": 4.02}, "O1": {"Vzz_1e21_V_per_m2": 0.52, "asymmetry": 0.51, "isotope": "17O", "quadrupole_coupling_size_MHz": 0.323, "highest_NQR_line_MHz": 0.093}, "O2": {"Vzz_1e21_V_per_m2": -6.38, "asymmetry": 0.06, "isotope": "17O", "quadrupole_coupling_size_MHz": 3.95, "highest_NQR_line_MHz": 1.18}, "O3": {"Vzz_1e21_V_per_m2": -2.7, "asymmetry": 0.0, "isotope": "17O", "quadrupole_coupling_size_MHz": 1.67, "highest_NQR_line_MHz": 0.502}, "O4": {"Vzz_1e21_V_per_m2": 0.03, "asymmetry": 0.0, "isotope": "17O", "quadrupole_coupling_size_MHz": 0.019, "highest_NQR_line_MHz": 0.006}}}, "structure": {"cell": {"a": 4.349, "c": 8.632}, "sites": [["Ca", "1a", 0, 0, 0], ["Mg", "1b", 0, 0, 0.5], ["Mg", "1d", 0.5, 0.5, 0.5], ["Mg", "4i", 0, 0.5, 0.2593], ["Mn", "1c", 0.5, 0.5, 0], ["O", "2e", 0, 0.5, 0.5], ["O", "2f", 0, 0.5, 0], ["O", "2g", 0, 0, 0.265], ["O", "2h", 0.5, 0.5, 0.2591]], "relaxed_in": "r²SCAN+U (U = 1.7 eV on Mn)", "starting_structure": "a calculated one from the Materials Project"}, "ground_state": {"method": "r²SCAN+U", "program": "dft", "energy_above_hull_meV_per_atom": 75, "magnetic_order": "antiferromagnetic"}, "notes_on_the_results": {"notes": ["By Löwdin's projections, Mn's d orbitals hold 5.29 electrons, and dxy + dx²−y² − (dxz + dyz)/2 − dz² is +0.01, with z along the axis of Vzz. These counts move charge from anions to cations, so they compare only between sites with like neighbours, and to about 0.03 electron. A positive imbalance makes Vzz more positive, but uneven p orbitals, which aren't counted, often outweigh it.", "The remaining notes are on the crystal's structure and ground state.", "Learned potentials relaxed some other structures of this formula and put them higher, and DFT didn't calculate them, so one may still be lower."]}, "run_times": {"this_property": ["r²SCAN+U single point with electric field gradients (32 atoms, 108 k-points, spin-polarised): 27 s on 16 vCPUs (AMD EPYC).", "r²SCAN+U single point (32 atoms, 108 k-points, spin-polarised): 27 s on 16 vCPUs (AMD EPYC).", "Together these used 14 vCPU-minutes."]}}